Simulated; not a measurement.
{"formula": "NiPt3Cu2", "space_group": "P4/mmm", "property": "Bader charges", "method": {"name": "r²SCAN, with Bader's analysis of the density", "program": "our DFT code", "known_error": "In our tests on over 100 crystals, our DFT code's and VASP's mean charges of an element differed by 0.01 e in the median, and by about 0.3 e at most, in perchlorates, where our DFT code's match a calculation with all the electrons."}, "notes": ["A Bader charge is not an oxidation state: in a salt it's usually smaller, and in an alloy it also counts how the atoms share the space.", "Our own script averages the atoms' charges, and gives any maximum of the density on a bond between two like atoms of a non-metal or metalloid to those atoms.", "Electrons between the atoms, as in an electride, count as an atom's unless the density has a maximum there.", "The values leave out spin–orbit coupling.", "The remaining notes are on the crystal's structure and ground state.", "r²SCAN can give a metal moments that are too large, or that the real one lacks, and can choose the wrong order."], "caution": "The crystal's structure or ground state is in some doubt; see the notes after the results.", "structure": {"cell": {"a": 2.742, "c": 10.671}, "sites": [["Ni", "1a", 0, 0, 0], ["Pt", "1d", 0.5, 0.5, 0.5], ["Pt", "2h", 0.5, 0.5, 0.1624], ["Cu", "2g", 0, 0, 0.3324]], "relaxed_in": "r²SCAN", "starting_structure": "a calculated one from the Alexandria database"}, "values": {"mean_charges_e": {"Ni": 0.49, "Pt": -0.42, "Cu": 0.39}, "mean_basin_volumes_Å3": {"Ni": 9.7, "Pt": 16.8, "Cu": 10.2}}, "ground_state": {"method": "r²SCAN", "program": "our DFT code", "energy_above_hull_meV_per_atom": 12, "magnetic_order": "antiferromagnetic", "kind_of_order_is_decided_in_this_method": false}, "notes_on_the_results": {"notes": ["The remaining notes are on the crystal's structure and ground state.", "The magnetic order is undecided, since the lowest states are too close to rank with confidence."]}, "run_times": {"this_property": ["Our DFT code, r²SCAN single point with Bader charges (24 atoms, 324 k-points, spin-polarised): 82 s on 16 vCPUs (AMD EPYC)."]}}